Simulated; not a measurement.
{"formula": "NaHgCrCl6", "space_group": "P-31c", "property": "relaxed structure and formation energy", "method": {"name": "r²SCAN+U+rVV10 (U = 1 eV on Cr)", "program": "dft", "known_error": "On oxides and halides with a U in our tests, it missed measured formation enthalpies by 0.03 eV per atom and volumes by 2% on average. Its competing phases and elements may have used any of our builds. Put on one zero, their energies agreed within 0.13 meV per atom in nine of ten, but about one magnetic run in fifty ended in another state."}, "notes": ["A learned potential took the relaxation's first steps, and DFT finished it. No distortion of lower symmetry was looked for, except any that an order of spins or orbitals brings, so the crystal may be unstable against one.", "The values with spin–orbit coupling rest on a further run, with no atom moved and the spins started along c. All the others leave it out.", "The hull is built from a list of measured and predicted phases of these elements, in the same method. Most of those were relaxed by a learned potential and then loosely by DFT, which in a few left the potential's cell as it was.", "The energies of the metals with a U, and of O₂, F₂ and Cl₂, each have a shift that is fitted to measured formation enthalpies.", "The formation energy is relative to bcc Na, solid Hg, Cr's fitted energy and Cl₂'s fitted energy.", "Our list of phases has no other structure of this formula, so none was compared.", "Its gap is called direct or indirect in the zone of the magnetic cell, which is twice as large as the crystal's primitive cell and folds its bands.", "In our tests on five chlorides and bromides, the gap in r²SCAN with a U was up to 1.5 eV too narrow.", "r²SCAN+U+rVV10 can choose the wrong magnetic order, or give one to a crystal that really has none."], "structure": {"cell": {"a": 6.5, "c": 11.697}, "sites": [["Na", "2b", 0, 0, 0], ["Hg", "2c", "1/3", "2/3", 0.25], ["Cr", "2d", "2/3", "1/3", 0.25], ["Cl", "12i", 0.0363, 0.3749, 0.6318]], "relaxed_in": "r²SCAN+U+rVV10 (U = 1 eV on Cr)", "before_relaxation": {"source": "a calculated one from the Alexandria database", "space_group": "P-31c", "cell": {"a": 6.624, "c": 12.126}, "sites": [["Na", "2b", 0, 0, 0], ["Hg", "2c", "1/3", "2/3", 0.25], ["Cr", "2d", "2/3", "1/3", 0.25], ["Cl", "12i", 0.0401, 0.3811, 0.6358]]}}, "values": {"formation_energy_eV_per_atom": -1.33, "energy_above_hull_meV_per_atom": 26, "band_gap_eV": 2.76, "gap_is_direct": true, "least_direct_gap_eV": 2.76, "density_g_per_cm3": 3.79, "volume_Å3_per_atom": 23.78, "magnetic_order": "antiferromagnetic", "kind_of_order_is_decided_in_this_method": true, "net_moment_μB_per_formula_unit": 0.0, "formation_energy_with_spin_orbit_eV_per_atom": -1.325, "band_gap_with_spin_orbit_eV": 2.72, "dimensions_of_bonding": 3, "is_polar": false, "nearest_neighbours_Å": {"Cr–Cl": 2.36, "Hg–Cl": 2.67, "Na–Cl": 2.79}, "neighbours": {"Na": "6 Cl at 2.79 Å [NaCl₆ octahedron]", "Hg": "6 Cl at 2.67 Å [HgCl₆ octahedron, angles 77 to 96°]", "Cr": "6 Cl at 2.36 Å [CrCl₆ octahedron]", "Cl": "1 Cr at 2.36 Å, 1 Hg at 2.67 Å and 1 Na at 2.79 Å"}, "shortest_distances_of_other_pairs_Å": {"Hg–Cr": 3.75}, "lowest_mixture_of_other_formulas": [{"formula": "CrCl3", "space_group": "R-3", "share_of_atoms": 0.444, "formation_energy_eV_per_atom": -1.428, "structure_is_from": "the Materials Project"}, {"formula": "HgCl2", "space_group": "Pnma", "share_of_atoms": 0.333, "formation_energy_eV_per_atom": -0.77, "structure_is_from": "the Materials Project"}, {"formula": "NaCl", "space_group": "Fm-3m", "share_of_atoms": 0.222, "formation_energy_eV_per_atom": -2.091, "structure_is_from": "the Materials Project"}], "energy_above_that_mixture_meV_per_atom": 26}, "notes_on_the_results": {"notes": ["Through its 6 Cl, Na shares corners with 6 Hg and 6 Cr. Through its 6 Cl, Hg shares edges with 3 Cr, and corners with 6 Na. Through its 6 Cl, Cr shares edges with 3 Hg, and corners with 6 Na.", "Occupations of the d shells' natural orbitals, out of 1 for each spin, with U = 1 eV on Cr: Cr, majority 0.98 × 3, 0.37 × 2 and minority 0.25 × 2, 0.08 × 3."]}, "run_times": {"relaxation_and_ground_state": ["The learned potential PET-OMat, first guess at the structure, which DFT may not use (18 atoms): 8 s on 4 vCPUs (AMD EPYC).", "r²SCAN+U+rVV10 single point, 5 runs (18 atoms): from 13 s (32 k-points, spin-polarised, light settings) to 25 s (18 k-points, spin-polarised, light settings) on 4 vCPUs (Intel Xeon), summing to 93 s.", "r²SCAN+U+rVV10 single point, 6 runs (spin-polarised): from 9 s (36 atoms, 9 k-points, light settings) to 94 s (36 atoms, 72 k-points) on 16 vCPUs (Intel Xeon), summing to 2.9 min.", "r²SCAN+U+rVV10 relaxation (18 atoms, 32 k-points, spin-polarised, 6 steps): 11 s on 16 vCPUs (Intel Xeon).", "r²SCAN+U+rVV10 single point with band energies, 4 runs (36 atoms, spin-polarised): from 31 s (72 k-points, bands at 20 k-points) to 2.1 min (72 k-points, bands at 45 k-points) on 16 vCPUs, summing to 5.2 min.", "r²SCAN+U+rVV10+SOC single point with band energies (36 atoms, 12 k-points, bands at 13 k-points): 1.7 min on 16 vCPUs (Intel Xeon).", "Together these used 2.8 vCPU-hours."]}}